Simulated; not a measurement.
{"formula": "In3Ga2Sn3", "space_group": "Immm", "property": "optical response and colour of a metal", "method": {"name": "r²SCAN", "program": "dft", "known_error": "In our tests on 21 metals, its reflectance near 633 nm missed the measured one by 4 percentage points in the median, but by 19 to 28 in copper, TiN and AuAl₂, and in an earlier test by 38 in VN."}, "notes": ["The spectrum is that of independent particles, without local fields or spin–orbit coupling. The free electrons' damping isn't calculated, but taken as 0.1 eV. The transitions between bands are smeared by 0.1 eV, and their lifetimes, which would smooth peaks and dips, are left out.", "A reflectance is a flat surface's at normal incidence, and the colour is that of its mirror reflection in daylight. They and ε are means over polarisations. The film is free-standing and has that mean ε, and the sunlight is AM1.5G. The sphere is far smaller than the wavelength, and a value for a range is a mean over photon energy.", "The lowest plasmon is taken as the first energy at which ε₁ rises through zero with an ε₂ under 2, or under 5 if that zero is sharp. The strongest peak of energy loss can lie far higher. Over 8 eV ε₁ often grazes zero, so the plasmon can be many eV wide, and another zero could have counted. Its energy hasn't been tested against measurement.", "The remaining notes are on the crystal's structure and ground state.", "r²SCAN puts grey tin, the reference for Sn, about 0.1 eV per atom too far below white tin, the metal (against the real difference in Mehl et al., arXiv:2010.07168). So a metal's formation energy can be about 0.1 eV too high for each Sn atom, as our fit to measured intermetallics also finds, with a wide scatter. That changes its energy above the hull only where elemental Sn is a competing phase."], "structure": {"cell": {"a": 4.786, "b": 4.936, "c": 16.69}, "sites": [["In", "2a", 0, 0, 0], ["In", "4j", 0.5, 0, 0.1337], ["Ga", "4i", 0, 0, 0.2478], ["Sn", "2c", 0.5, 0.5, 0], ["Sn", "4j", 0.5, 0, 0.3596]], "relaxed_in": "r²SCAN", "starting_structure": "a calculated one from the Alexandria database"}, "values": {"unscreened_plasma_energy_of_free_electrons_eV": 8.72, "least_unscreened_plasma_energy_over_polarisations_eV": 8.33, "polarisation_of_plasmon_and_onset": "none, as they are those of the mean ε", "lowest_plasmon_eV": 12.43, "interband_onset_eV": null, "reflectance_percent": {"450 nm": 89, "550 nm": 88, "633 nm": 87, "650 nm": 87}, "permittivity_at_633_nm": {"ε1": -44, "ε2": 25}, "interband_ε2": {"0.5 eV": 211, "0.75 eV": 95, "1 eV": 56, "1.25 eV": 43, "1.5 eV": 36, "2 eV": 23, "3 eV": 5.9, "5 eV": 1.3}, "plasmonic_quality_−ε1/ε2_at_633_nm": 1.8, "colour_CIELAB": {"L*": 95, "a*": 0, "b*": -1, "C*": 1}, "sunlight_absorbed_by_an_opaque_piece_percent": 11, "daylight_through_a_10_nm_film_percent": 10, "width_of_hyperbolic_range_eV": 0.0, "absorption_of_a_small_sphere_in_water_um2_per_um3": {"400 to 700 nm": 3.6, "700 to 1350 nm": 1.1}, "mean_interband_ε2_from_800_to_2500_nm": 74}, "ground_state": {"method": "r²SCAN", "program": "dft", "energy_above_hull_meV_per_atom": 131, "magnetic_order": "none"}, "notes_on_the_results": {"notes": ["The free electrons' plasma energy is 8.72 eV (9.2 along a, 8.3 along b and 8.6 along c). With the transitions between bands, the lowest plasmon lies at 12.43 eV, where the mean ε₁ rises through zero and ε₂, with the free electrons' part, is 0.11.", "The mean ε₂ of the transitions between bands is already over 1 at 0.3 eV, the lowest energy that is looked at, so no onset is given. A clear window, in which it stays under 1 just above the plasmon, is looked for only where the plasmon lies under 5 eV.", "At 633 nm, depending on the polarisation, it reflects 88% along a, 88% along b and 84% along c, a contrast of 4 points.", "The absorption of a small sphere of it in water has no strong, clear peak between 0.5 and 5 eV, but rises to 48 μm² per μm³ by 5 eV. The sphere's plasmon needs ε₁ near −3.5 and a small ε₂."]}, "run_times": {"this_property": ["r²SCAN single point with independent-particle optics (8 atoms, 336 k-points, 84-point k-mesh for the optics, 110 bands, k·p interpolation between the k-points): 2.3 min on 4 vCPUs (AMD EPYC)."]}}